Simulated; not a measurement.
{"formula": "CaYCuS3", "space_group": "P2_1/m", "property": "orbital make-up of the electronic states", "method": {"name": "r²SCAN, with Löwdin's projections of the states", "program": "our DFT code", "known_error": "In our tests on 61 crystals, our DFT code and VASP agreed within 0.05 eV on a centre and 1 point on a share nine times in ten, but another choice of orbitals often changes a share by 10 to 60% of itself, and typically moves a centre by 0.1 eV, or by 0.3 for an early metal's d and 0.7 for a metal's p."}, "notes": ["Our DFT code projects the states on free atoms' orbitals, made orthogonal by Löwdin's method, and our own script averages over energy, so counts and shares are approximate.", "A shell's centre is the mean energy of the middle 80% of its filled states, over all its element's atoms, and its marks are the means around their 10% and 90% points. Its count includes its share of the bonds, so a formally empty shell has one too.", "Energies are from the valence-band top, and states are counted down to −12 eV, or −17 for Y 4d and S 3p. A shell may have gaps between its marks, so its centre is a mean and needn't be a level. Weight in a distant band can pull a mark far out, and the centre too.", "The shares of the highest filled and the lowest empty state are means over any states that are degenerate with them. Those within 0.3 eV can differ, since a flatter band nearby can outweigh that state.", "The rest of the states lies in shells that aren't named, such as most elements' outer s, or in no orbital, as between the atoms. Most metals' empty p shells aren't projected on, so their neighbours' counts and shares take in part of that weight.", "The empty d shell of Ca is projected on for the shares, and not for the counts.", "The d shells of Ca and Y are wide enough to take in part of the neighbours' states, so their weight in the filled states can be too high.", "The remaining notes are on the crystal's structure and ground state.", "r²SCAN puts Cu's and Ag's filled d levels too high, so such a compound's gap is typically 0.6 to 1.1 eV too narrow, and can close."], "caution": "The crystal's structure or ground state is in some doubt; see the notes after the results.", "values": {"filled_shells": {"Y 4d": {"electrons_per_atom": 1.8, "centre_eV": null, "lower_mark_eV": null, "upper_mark_eV": -1.6}, "Cu 3d": {"electrons_per_atom": 9.7, "centre_eV": -2.19, "lower_mark_eV": -4.0, "upper_mark_eV": -0.8}, "S 3p": {"electrons_per_atom": 5.0, "centre_eV": -3.32, "lower_mark_eV": -4.9, "upper_mark_eV": -1.3}}, "shares_within_0.3_eV_of_the_valence_band_top_percent": {"Cu 3d": 47, "S 3p": 46, "Ca 3d": 3, "Y 4d": 2, "the rest": 2}, "shares_within_0.3_eV_of_the_conduction_band_bottom_percent": {"Y 4d": 60, "Ca 3d": 24, "S 3p": 8, "Cu 3d": 2, "the rest": 7}, "shares_of_the_highest_filled_state_percent": {"S 3p": 49, "Cu 3d": 45, "Ca 3d": 3, "Y 4d": 2, "the rest": 1}, "shares_of_the_lowest_empty_state_percent": {"Y 4d": 59, "Ca 3d": 24, "S 3p": 7, "Cu 3d": 4, "the rest": 7}}, "structure": {"cell": {"a": 8.017, "b": 3.842, "c": 8.484, "beta": 102.08}, "sites": [["Ca", "2e", 0.1822, 0.25, 0.2336], ["Y", "2e", 0.6706, 0.25, 0.1736], ["Cu", "2e", 0.0844, 0.25, 0.5832], ["S", "2e", 0.0976, 0.25, 0.8603], ["S", "2e", 0.575, 0.25, 0.8379], ["S", "2e", 0.7796, 0.25, 0.4965]], "relaxed_in": "r²SCAN", "starting_structure": "a calculated one from the Open Quantum Materials Database"}, "ground_state": {"method": "r²SCAN", "program": "our DFT code", "energy_above_hull_meV_per_atom": 15, "magnetic_order": "none"}, "notes_on_the_results": {"notes": ["Part of Y 4d lies far down, among the s bands, which pull its lower mark down to −12.7 eV, and can pull its centre too, which comes out at −4.40 eV, so neither is given as a value.", "The remaining notes are on the crystal's structure and ground state.", "The crystal lies 15 meV per atom above another structure of this formula, one from OQMD in space group Pnma."]}, "run_times": {"this_property": ["Our DFT code, r²SCAN single point with density of states, 2 runs (12 atoms, 128 k-points, 735-point k-mesh for the density of states): 26 s each on 16 vCPUs (AMD EPYC).", "Of these, the runs added for the analysis of the shells (methods run: r²SCAN) used 6.9 vCPU-minutes.", "Of these, the runs added for the analysis of the band edges (methods run: r²SCAN) used 6.9 vCPU-minutes.", "A calculation may also rest on runs that weren't added for it."]}}